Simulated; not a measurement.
{"formula": "SrLa2Co", "space_group": "R-3m", "property": "Bader charges", "method": {"name": "r²SCAN, with Bader's analysis of the density", "program": "our DFT code", "known_error": "In our tests on over 100 crystals, our DFT code's and VASP's mean charges of an element differed by 0.01 e in the median, and by about 0.3 e at most, in perchlorates, where our DFT code's match a calculation with all the electrons."}, "notes": ["A Bader charge is not an oxidation state: in a salt it's usually smaller, and in an alloy it also counts how the atoms share the space.", "Our own script averages the atoms' charges, and gives any maximum of the density on a bond between two like atoms of a non-metal or metalloid to those atoms.", "Electrons between the atoms, as in an electride, count as an atom's unless the density has a maximum there.", "The remaining notes are on the crystal's structure and ground state.", "r²SCAN puts the magnetic metals Cr, Fe and Co too low in energy beside many of their compounds, so one that has been made can seem unstable, most of all where that element is among its competing phases."], "caution": "The crystal's structure or ground state is in some doubt; see the notes after the results.", "structure": {"cell": {"a": 4.111, "c": 30.48}, "sites": [["Sr", "3a", 0, 0, 0], ["La", "6c", 0, 0, 0.2139], ["Co", "3b", 0, 0, 0.5]], "relaxed_in": "r²SCAN", "starting_structure": "a calculated one from the Alexandria database"}, "values": {"mean_charges_e": {"Sr": 0.2, "La": 0.67, "Co": -1.54}, "mean_basin_volumes_Å3": {"Sr": 48.3, "La": 37.2, "Co": 26.0}}, "ground_state": {"method": "r²SCAN", "program": "our DFT code", "energy_above_hull_meV_per_atom": 97, "magnetic_order": "ferromagnetic", "kind_of_order_is_decided_in_this_method": false}, "notes_on_the_results": {"notes": ["The remaining notes are on the crystal's structure and ground state.", "Another structure of this formula, one from Alexandria in space group R3m, lies 7 meV per atom below the crystal.", "The magnetic order is undecided, since the lowest states are too close to rank with confidence. DFT often gives a metal weak moments that the real one lacks, so this one's may not be real."]}, "run_times": {"this_property": ["Our DFT code, r²SCAN single point with Bader charges (4 atoms, 2,000 k-points, spin-polarised): 66 s on 16 vCPUs (Intel Xeon)."]}}